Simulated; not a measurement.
{"formula": "SrAsS3", "space_group": "P2_1/c", "property": "dielectric response", "method": {"name": "r²SCAN perturbation theory for the field, and r²SCAN+rVV10 finite displacements for the vibrations, at 0 K", "program": "dft", "known_error": "In our tests against measurements, in r²SCAN, electronic permittivities of main-group and closed-shell compounds were typically 4% too high (65 crystals), and static ones under 20 were 4% off (85, mostly measured at room temperature)."}, "notes": ["The indices and the reflectance, at normal incidence, hold well below the gap and above the vibrations, and the polarisability is by Clausius and Mossotti's relation. A single permittivity is a mean over directions, and the single index and the reflectance follow from the mean electronic permittivity. The principal indices are listed lowest first, and the birefringence is their spread.", "Tensors have x along a and y in the plane of a and b, and a Born tensor is that of the atom at its site's listed position, with a row for each direction of the field. An element's sites are numbered in the structure's order.", "The listed frequencies are harmonic, at Γ and transverse, with each degenerate set given once. Stability away from Γ wasn't calculated.", "The remaining notes are on the crystal's structure and ground state.", "The gap in r²SCAN+rVV10 is typically 20 to 30% too narrow, by our tests."], "structure": {"cell": {"a": 6.844, "b": 7.701, "c": 11.459, "beta": 124.43}, "sites": [["Sr", "4e", 0.2102, 0.1172, 0.2512], ["As", "4e", 0.1433, 0.613, 0.0718], ["S", "4e", 0.0883, 0.1897, 0.9371], ["S", "4e", 0.2886, 0.6976, 0.9565], ["S", "4e", 0.3896, 0.0047, 0.7731]], "relaxed_in": "r²SCAN+rVV10", "starting_structure": "a calculated one from the Open Quantum Materials Database"}, "values": {"static_permittivity": 9.11, "electronic_permittivity": 5.15, "ionic_permittivity": 3.97, "refractive_index": 2.27, "principal_refractive_indices": [2.245, 2.264, 2.296], "birefringence": 0.051, "reflectance_below_the_gap": 0.151, "electronic_polarisability_Å3_per_formula_unit": 17.3, "static_permittivity_tensor": [[9.32, 0, 0.08], [0, 8.59, 0], [0.08, 0, 9.43]], "electronic_permittivity_tensor": [[5.07, 0, 0.08], [0, 5.12, 0], [0.08, 0, 5.24]], "born_charges_e": [{"site": "Sr", "mean": 2.51, "tensor": [[2.55, -0.01, -0.11], [0.21, 2.48, -0.17], [0.1, -0.48, 2.5]]}, {"site": "As", "mean": 2.16, "tensor": [[2.3, -0.2, -0.15], [-0.2, 2.09, -0.28], [0, -0.11, 2.08]]}, {"site": "S1", "mean": -1.58, "tensor": [[-1.45, 0.33, 0.27], [0.41, -2.03, -0.2], [0.21, -0.23, -1.27]]}, {"site": "S2", "mean": -1.55, "tensor": [[-1.86, 0.01, 0.2], [-0.2, -1.22, 0.03], [-0.01, -0.33, -1.55]]}, {"site": "S3", "mean": -1.54, "tensor": [[-1.53, 0.04, -0.2], [0.21, -1.33, -0.01], [-0.29, -0.36, -1.76]]}], "infrared_active_frequencies_cm-1": [67, 67, 78, 95, 99, 106, 110, 112, 114, 127, 136, 158, 158, 166, 173, 190, 191, 210, 216, 219, 222, 379, 383, 429, 437, 448, 450], "permittivity_that_each_adds": [0.32, 0.0, 0.02, 0.05, 0.14, 0.55, 0.44, 0.02, 0.29, 0.01, 0.23, 0.35, 0.01, 0.04, 0.1, 0.05, 0.16, 0.28, 0.01, 0.15, 0.4, 0.04, 0.03, 0.15, 0.03, 0.08, 0.04], "other_optical_frequencies_cm-1": [67, 72, 78, 87, 91, 108, 108, 110, 122, 132, 137, 139, 162, 165, 176, 188, 197, 197, 211, 211, 224, 233, 285, 286, 408, 410, 425, 431, 438, 448], "highest_polar_longitudinal_frequency_cm-1": 460}, "ground_state": {"method": "r²SCAN+rVV10", "program": "dft", "energy_above_hull_meV_per_atom": 0, "magnetic_order": "none"}, "notes_on_the_results": {"notes": ["Of the 3.97 that the ions add to the mean permittivity, 0.55 comes from the vibration at 106 cm⁻¹ (kinetic energy 59% Sr, 30% As and 11% S), 0.44 from that at 110 cm⁻¹ (53% Sr, 26% S and 22% As) and 0.40 from that at 222 cm⁻¹ (73% S and 18% As). The lowest vibration that adds 0.1 or more is at 67 cm⁻¹ (46% As, 30% S and 25% Sr), and adds 0.32. The polar vibrations' mean frequency, weighted by what each adds and taken over inverse squares, is 123 cm⁻¹.", "The lowest optical vibration's kinetic energy is 46% As, 30% S and 25% Sr, and the highest one's 63% S and 37% As.", "The structure's symmetry forbids piezoelectricity."]}, "run_times": {"this_property": ["r²SCAN+rVV10 finite-difference Γ-point phonons with their ground state (20 atoms, 36 k-points): 5.2 min on 16 vCPUs (Intel Xeon).", "r²SCAN DFPT permittivity and Born charges with their ground state (20 atoms, 36 k-points, further k-points of its own for the field's response): 27 s on 16 vCPUs (Intel Xeon).", "Together these used 91 vCPU-minutes."]}}